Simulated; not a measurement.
{"formula": "C14H11EuN2O11", "space_group": "P-1", "property": "effective masses", "method": {"name": "r²SCAN+rVV10 without spin–orbit coupling or phonons, as the bare bands' conductivity masses, averaged over each edge's carriers at 300 K", "program": "The DFT code and BoltzTraP2 26.3.1"}, "notes": ["A carrier's mass is the harmonic mean over directions.", "The distance to the next band is the least at one k-point, among the states within 0.1 eV of the edge.", "A density-of-states mass is that of one band with both spins which would hold as many carriers.", "Spin–orbit coupling on its heavy atoms can change the masses markedly.", "The moments are held in their order, which a real crystal may have lost at 300 K. Another order, even of nearly the same energy, can halve or double a heavy mass.", "Values are capped at 50 mₑ. A heavier mass is only rough, and the interpolation's noise can make it far too light.", "Coordinates of k are in the reciprocal axes of the conventional cell.", "The remaining notes are on the crystal's structure and ground state.", "r²SCAN puts Eu's filled 4f levels too high, which narrows the gap of a compound of divalent Eu or closes it, and its volume can be 5% too small. It also binds trivalent Eu too weakly, by about 0.6 eV for each Eu atom beyond its usual error, in our test against measurement.", "Beside the open 4f shell of trivalent Ce, Eu or Yb, the gap in r²SCAN+rVV10 usually opens at the 4f levels, and was 4 to 8 times too narrow in our tests on five oxides.", "r²SCAN+rVV10 can choose the wrong magnetic order, or give one to a crystal that really has none."], "caution": "Some of these results are doubtful; see the notes after them.", "structure": {"cell": {"a": 8.987, "b": 9.254, "c": 9.188, "alpha": 85.96, "beta": 90.05, "gamma": 85.15}, "sites": [["N", "2i", 0.1243, 0.1658, 0.1656], ["N", "2i", 0.135, 0.8787, 0.724], ["H", "2i", 0.0153, 0.6636, 0.526], ["H", "2i", 0.132, 0.4026, 0.4152], ["H", "2i", 0.3031, 0.245, 0.6788], ["H", "2i", 0.3225, 0.6727, 0.0614], ["H", "2i", 0.3231, 0.5865, 0.3315], ["H", "2i", 0.3142, 0.5068, 0.5381], ["H", "2i", 0.4016, 0.3865, 0.4449], ["H", "2i", 0.4185, 0.6471, 0.9263], ["H", "2i", 0.4368, 0.024, 0.5828], ["H", "2i", 0.461, 0.883, 0.1829], ["H", "2i", 0.4926, 0.1433, 0.1002], ["Eu", "2i", 0.0903, 0.6283, 0.8489], ["C", "2i", 0.0535, 0.2663, 0.8261], ["C", "2i", 0.0532, 0.9991, 0.7588], ["C", "2i", 0.1044, 0.0275, 0.2071], ["C", "2i", 0.1172, 0.1332, 0.7549], ["C", "2i", 0.2227, 0.7788, 0.3028], ["C", "2i", 0.2282, 0.9236, 0.2226], ["C", "2i", 0.2557, 0.141, 0.6884], ["C", "2i", 0.26, 0.2062, 0.1332], ["C", "2i", 0.2715, 0.3666, 0.0988], ["C", "2i", 0.2699, 0.8868, 0.6656], ["C", "2i", 0.3309, 0.0184, 0.6372], ["C", "2i", 0.3517, 0.7449, 0.6298], ["C", "2i", 0.3669, 0.9642, 0.1768], ["C", "2i", 0.3848, 0.1074, 0.1315], ["O", "2i", 0.0363, 0.3695, 0.3866], ["O", "2i", 0.0429, 0.7493, 0.0766], ["O", "2i", 0.1081, 0.3833, 0.7859], ["O", "2i", 0.1365, 0.7595, 0.4035], ["O", "2i", 0.1473, 0.4444, 0.0741], ["O", "2i", 0.2937, 0.6294, 0.6757], ["O", "2i", 0.3143, 0.4605, 0.4446], ["O", "2i", 0.3246, 0.6796, 0.2625], ["O", "2i", 0.3235, 0.6961, 0.9565], ["O", "2i", 0.3955, 0.4141, 0.0976], ["O", "2i", 0.4682, 0.7505, 0.5571]], "relaxed_in": "r²SCAN+rVV10", "starting_structure": "a measured one from the Crystallography Open Database"}, "values": {"electron_mass_mₑ": "over 50", "electron_masses_by_direction_mₑ": {"at 4° from b": "over 50", "at 8° from [10−1]": "over 50", "at 8° from [101]": "over 50"}, "electron_density_of_states_mass_mₑ": 14, "effective_density_of_conduction_states_at_300_K_per_cm3": 1.3e+21, "conduction_bottom_at": "zone-boundary point k = (0, 0.5, 0.5)", "distance_to_the_next_conduction_band_of_its_spin_eV": 0.01, "distance_to_the_conduction_bottom_of_the_other_spin_eV": 2.21, "hole_mass_mₑ": 25, "hole_masses_by_direction_mₑ": {"at 19° from the normal to the bc plane": 18, "at 19° from b": 20, "at 11° from c": "over 50"}, "hole_density_of_states_mass_mₑ": 7.3, "effective_density_of_valence_states_at_300_K_per_cm3": 4.9e+20, "valence_top_at": "zone-boundary point k = (0.5, 0.5, 0.5)", "distance_to_the_next_valence_band_of_its_spin_eV": 0.0, "distance_to_the_valence_top_of_the_other_spin_eV": 0.12}, "ground_state": {"method": "r²SCAN+rVV10", "program": "dft", "energy_above_hull_meV_per_atom": 160, "magnetic_order": "ferromagnetic", "kind_of_order_is_decided_in_this_method": false}, "notes_on_the_results": {"notes": ["The conduction band comes within 0.02 eV of its bottom at the zone-boundary point k = (0.5, 0.5, 0.5) too.", "Electrons, whose edge lies at the zone-boundary point k = (0, 0.5, 0.5): 85 mₑ at 4° from b, 680 at 8° from [10−1] and 2300 at 8° from [101], with a harmonic mean of 220. Their band comes within 0.02 eV of that edge at the zone-boundary point k = (0.5, 0.5, 0.5), where the gap counts as direct. Their density-of-states mass, that of one band with both spins which would hold as many carriers as all their valleys do, is 13.7 mₑ. At the edge's own wavevector, the next band of its spin lies 0.03 eV higher. Among the states within 0.1 eV of the edge, that vertical distance falls to about 0.01 eV. The other spin's edge lies about 2.21 eV higher.", "Holes, whose edge lies at the zone-boundary point k = (0.5, 0.5, 0.5): 18.3 mₑ at 19° from the normal to the bc plane, 19.7 at 19° from b and 72 at 11° from c, with a harmonic mean of 25.2. Their density-of-states mass, that of one band with both spins which would hold as many carriers as all their valleys do, is 7.28 mₑ. At the edge's own wavevector, the next band of its spin lies 0.06 eV lower. Among the states within 0.1 eV of the edge, that vertical distance falls to zero. The other spin's edge lies about 0.12 eV lower.", "The gap of these bands, 0.64 eV, is well under HSE06's, 2.87, so their edges may be other states than the real ones, or have other shapes.", "A check of the slopes at some points suggests that the interpolation makes the holes about 9% too heavy.", "The remaining notes are on the crystal's structure and ground state.", "The crystal's relaxation moved far from the starting structure.", "Its volume ends 6% smaller than in the measured structure from which it began. The calculation leaves out thermal and zero-point expansion.", "Its Eu has a moment of about 6 μB, which marks it as trivalent, or nearly so. The real trivalent ion has no moment in its ground state, since its orbital moment, which is left out here, cancels its spin. r²SCAN+rVV10 also puts its one empty majority-spin 4f level at or just above the Fermi level, which closes any real gap or makes it far too narrow.", "The magnetic order is undecided, since the lowest states are too close to rank with confidence."], "on_the_method": {"known_error": "We have no test on magnets or on bands as narrow as its electrons' and holes', whose masses depend strongly on the functional, and whose real carriers often hop as small polarons."}}, "run_times": {"this_property": ["r²SCAN+rVV10 single point with band energies, 7 runs (78 atoms, 64 k-points, spin-polarised): from 1.7 min (bands at 1 k-point) to 6.0 min (bands at 160 k-points) on 16 vCPUs, summing to 26 min.", "BoltzTraP2, band interpolation and Boltzmann transport (78 atoms, 24 bands, 150 irreducible k-points): 6 s on 4 vCPUs (AMD EPYC).", "Together these used 6.8 vCPU-hours."]}}